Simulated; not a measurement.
{"formula": "BiCuSe2", "space_group": "Pnma", "property": "Seebeck coefficient against doping and temperature", "of": {"carriers": "holes"}, "method": {"name": "Boltzmann equation at a constant relaxation time, on HSE06's bands with spin–orbit coupling, as our own script fitted them to its levels and r²SCAN's", "program": "The DFT code and BoltzTraP2 26.3.1", "known_error": "In our tests on 16 doped crystals with gaps under 1 eV in r²SCAN, it missed 66 measured coefficients by 20 μV/K in the median, and nine in ten by under 70."}, "notes": ["BoltzTraP2 interpolated the bands from 352 k-points that symmetry leaves distinct, and misses further points near the edges by about 2 meV.", "Each mass is that of one parabolic band with as many holes and the same conductivity or Seebeck coefficient. Those are of the holes alone, and count the undoped crystal's own among them.", "The values without an axis are for grains of all orientations side by side.", "While one sign of carrier conducts, the coefficient depends on how the relaxation time changes with energy, and not on its length. The second set of values has scattering in proportion to the density of states, which in doped crystals missed measurements by more, nearly always falling short, and sometimes had the wrong sign.", "The highest power factor is sought among the dopings of 10¹⁷ to 10²¹ per cm³ that give the coefficient the carriers' own sign, and leave the Fermi level within 0.5 eV of the gap.", "Doping only moves the Fermi level in the static crystal's bands, which is crude at 10²¹ per cm³. Phonon drag and polarons are left out, and whether the crystal can be so doped or so heated isn't calculated.", "The remaining notes are on the crystal's structure and ground state.", "The ground state's band edges weren't searched for again with spin–orbit coupling, so its gap with that may be too wide. The ground state's two gaps alone don't show whether spin–orbit coupling has inverted the bands.", "r²SCAN+rVV10 puts Cu's and Ag's filled d levels too high, so such a compound's gap is typically 0.6 to 1.1 eV too narrow, and can close.", "With spin–orbit coupling a gap in r²SCAN+rVV10 is usually too narrow, unless the bands are inverted, so it needn't be nearer the real one than the gap without."], "caution": "Some of these results are doubtful; see the notes after them.", "values": {"net_doping_per_cm3": [1e+18, 1e+19, 1e+20, 1e+21], "seebeck_coefficient_microvolt_per_K": {"300 K": [580, 383, 203, 62], "600 K": [637, 484, 290, 113], "900 K": [-65, 391, 334, 148]}, "seebeck_coefficient_with_scattering_by_density_of_states_microvolt_per_K": {"300 K": [508, 313, 146, 52], "600 K": [571, 436, 249, 86], "900 K": [-66, 350, 294, 113]}, "seebeck_coefficient_by_axis_microvolt_per_K": {"a": {"300 K": [574, 377, 194, 43], "600 K": [606, 463, 268, 90], "900 K": [-202, 314, 309, 127]}, "b": {"300 K": [605, 408, 227, 71], "600 K": [675, 506, 311, 122], "900 K": [120, 460, 351, 156]}, "c": {"300 K": [541, 344, 166, 81], "600 K": [610, 474, 286, 136], "900 K": [-92, 382, 345, 165]}}, "conductivity_over_relaxation_time_1e18_per_ohm_m_s": {"300 K": [0.022, 0.21, 2.0, 20], "600 K": [0.02, 0.2, 1.9, 20], "900 K": [0.14, 0.23, 1.9, 19]}, "conductivity_over_relaxation_time_by_axis_1e18_per_ohm_m_s": {"a": {"300 K": [0.031, 0.3, 2.8, 22], "600 K": [0.026, 0.25, 2.4, 20], "900 K": [0.21, 0.28, 2.2, 19]}, "b": {"300 K": [0.023, 0.23, 2.3, 30], "600 K": [0.027, 0.26, 2.6, 31], "900 K": [0.16, 0.33, 2.9, 31]}, "c": {"300 K": [0.011, 0.1, 0.85, 6.8], "600 K": [0.0082, 0.077, 0.74, 7.7], "900 K": [0.063, 0.095, 0.77, 8.2]}}, "undoped_seebeck_coefficient_microvolt_per_K": {"600 K": -265, "900 K": -158}, "undoped_seebeck_coefficient_with_scattering_by_density_of_states_microvolt_per_K": {"600 K": -342, "900 K": -145}, "undoped_seebeck_coefficient_by_axis_microvolt_per_K": {"a": {"600 K": -365, "900 K": -283}, "b": {"600 K": -63, "900 K": 25}, "c": {"600 K": -370, "900 K": -178}}, "undoped_conductivity_over_relaxation_time_1e18_per_ohm_m_s": {"600 K": 0.0068, "900 K": 0.15}, "undoped_conductivity_over_relaxation_time_by_axis_1e18_per_ohm_m_s": {"a": {"600 K": 0.01, "900 K": 0.22}, "b": {"600 K": 0.0068, "900 K": 0.16}, "c": {"600 K": 0.0034, "900 K": 0.066}}, "undoped_carriers_of_each_sign_per_cm3": {"600 K": 1.2e+17, "900 K": 2.9e+18}, "fermi_level_below_the_valence_band_top_eV": {"300 K": [-0.11, -0.05, 0.02, 0.16], "600 K": [-0.28, -0.16, -0.03, 0.15], "900 K": [-0.37, -0.28, -0.1, 0.13]}, "conductivity_mass_in_electron_masses": {"300 K": [1.3, 1.3, 1.4, 1.4], "600 K": [1.4, 1.4, 1.5, 1.4], "900 K": [1.5, 1.5, 1.5, 1.4]}, "seebeck_mass_in_electron_masses": {"300 K": [1.9, 2.0, 2.1, 2.1], "600 K": [2.2, 2.2, 2.2, 2.1], "900 K": [2.1, 2.1, 2.1, 2.0]}, "highest_power_factor_over_relaxation_time_1e10_W_per_m_K2_s": {"300 K": 10, "600 K": 26, "900 K": 43}, "doping_at_that_power_factor_per_cm3": {"300 K": 4e+20, "600 K": 7e+20, "900 K": 9e+20}, "seebeck_coefficient_at_that_power_factor_microvolt_per_K": {"300 K": 117, "600 K": 143, "900 K": 154}, "gap_of_these_bands_eV": 0.75}, "structure": {"cell": {"a": 6.484, "b": 4.082, "c": 14.851}, "sites": [["Bi", "4c", 0.2299, 0.25, 0.0572], ["Cu", "4c", 0.2485, 0.25, 0.8289], ["Se", "4c", 0.1347, 0.25, 0.4002], ["Se", "4c", 0.3812, 0.25, 0.6774]], "relaxed_in": "r²SCAN+rVV10", "starting_structure": "a calculated one from the Open Quantum Materials Database"}, "ground_state": {"method": "r²SCAN+rVV10", "program": "dft", "energy_above_hull_meV_per_atom": 26, "magnetic_order": "none"}, "notes_on_the_results": {"notes": ["The bands are r²SCAN's, corrected by a fit to HSE06's own levels at 48 k-points. Near the edges the fit misses a point that is left out of it by about 9 meV, on average.", "The bands have a gap of 0.75 eV, against a gap of 0.37 eV in r²SCAN with spin–orbit coupling. HSE06 was made self-consistent on a thin k-mesh, which can widen a narrow gap by about 0.05 eV.", "Within 0.3 eV of their top, the valence bands have maxima at the zone-boundary point k = (0, 0, 0.5) (one valley, shared by 2 bands) and at a point near k = (0.05, 0, 0.04) (2 valleys, 0.23 eV lower). Here k is in the reciprocal axes of the conventional cell. Near the valence band's top the fit misses one of HSE06's own levels by 25 meV, so a valley there may be only the fit's, and the holes' masses and coefficients may be well off. Valleys with a barrier of under 15 meV between them count as one.", "The undoped crystal's own electrons and holes change the coefficient by 10 μV/K or more up to 10¹⁸ per cm³ at 600 K and up to 10¹⁹ at 900 K, and the second set's often at heavier doping and lower temperature too. Those values, of which some even have their sign reversed, hang on the gap, and on giving electrons and holes the same relaxation time.", "The undoped values hang on the gap, and the coefficient above all on the assumption that electrons and holes have the same relaxation time. At 300 K the gap is too wide for the sums to give them.", "The remaining notes are on the crystal's structure and ground state.", "Learned potentials relaxed some other structures of this formula and put them higher, and DFT didn't calculate them, so one may still be lower."]}, "run_times": {"this_property": ["r²SCAN single point, 2 runs (16 atoms): 14 s (24 k-points) and 27 s (100 k-points) on 4 vCPUs (AMD EPYC).", "r²SCAN single point with band energies, 2 runs (16 atoms, 64 k-points): 12 s (bands at 27 k-points) and 23 s (bands at 95 k-points) on 16 vCPUs (AMD EPYC).", "r²SCAN single point with band energies (16 atoms, 64 k-points, bands at 6 k-points): 31 s on 4 vCPUs (AMD EPYC).", "r²SCAN+SOC single point with band energies, 10 runs (16 atoms, 48 k-points): from 27 s (bands at 27 k-points) to 1.7 min (bands at 45 k-points) on 16 vCPUs, summing to 9.1 min.", "Gaussian-process model of a hybrid's correction to the bands, 4 runs: 2 to 4 s each on 4 vCPUs (AMD EPYC), summing to 10 s.", "HSE06+SOC single point with band energies, 7 runs (16 atoms, 12 k-points, bands at 6 k-points, light settings): 2.8 to 6.2 min each on 32 vCPUs (Intel Xeon), summing to 26 min.", "BoltzTraP2, band interpolation and Boltzmann transport (16 atoms, 13 bands, 352 irreducible k-points): 5 s on 4 vCPUs (AMD EPYC).", "BoltzTraP2, band interpolation and search for valleys (16 atoms, 13 bands, 352 irreducible k-points): 3 s on 4 vCPUs (AMD EPYC).", "Together these used 17 vCPU-hours."]}}